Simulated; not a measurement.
{"formula": "BiAuSeS", "space_group": "R3m", "property": "Bader charges", "method": {"name": "r²SCAN+rVV10, with Bader's analysis of the density", "program": "our DFT code", "known_error": "In our tests on over 100 crystals, our DFT code's and VASP's mean charges of an element differed by 0.01 e in the median, and by about 0.3 e at most, in perchlorates, where our DFT code's match a calculation with all the electrons."}, "notes": ["A Bader charge is not an oxidation state: in a salt it's usually smaller, and in an alloy it also counts how the atoms share the space.", "Our own script averages the atoms' charges, and gives any maximum of the density on a bond between two like atoms of a non-metal or metalloid to those atoms.", "The values leave out spin–orbit coupling.", "The remaining notes are on the crystal's structure and ground state.", "Without spin–orbit coupling, the gap in r²SCAN+rVV10 of a compound of Pb, Bi or Po can be far wider than the real one, as it is in PbTe and Bi₂Te₃.", "With spin–orbit coupling a gap in r²SCAN+rVV10 is usually too narrow, so it needn't be nearer the real one than the gap without."], "values": {"mean_charges_e": {"Bi": 1.3, "Au": 0.11, "Se": -0.64, "S": -0.77}, "mean_basin_volumes_Å3": {"Bi": 23.2, "Au": 36.2, "Se": 31.7, "S": 28.0}}, "structure": {"cell": {"a": 4.242, "c": 22.924}, "sites": [["Bi", "3a", 0, 0, 0], ["Au", "3a", 0, 0, 0.4933], ["Se", "3a", 0, 0, 0.5974], ["S", "3a", 0, 0, 0.3946]], "relaxed_in": "r²SCAN+rVV10", "starting_structure": "a calculated one from the Alexandria database"}, "ground_state": {"method": "r²SCAN+rVV10", "program": "our DFT code", "energy_above_hull_meV_per_atom": 126, "magnetic_order": "none"}, "run_times": {"this_property": ["Our DFT code, r²SCAN+rVV10 single point with Bader charges (4 atoms, 392 k-points): 14 s on 4 vCPUs (AMD EPYC)."]}}